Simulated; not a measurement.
{"formula": "TiCr2", "space_group": "P6_3/mmc", "property": "the elastic constants, and the bulk, shear and Young's moduli", "method": {"name": "small strains, starting from the crystal as relaxed in r²SCAN+rVV10", "program": "our DFT code", "run_in": "r²SCAN+rVV10", "as_run": ["Our DFT code strained the relaxed crystal, in r²SCAN+rVV10."], "in_general": "The cell is strained slightly along each independent direction, its atoms are relaxed, and the elastic constants are read from the stresses, in the ground state's own method and magnetic order. The moduli are Hill's means for a dense polycrystal at 0 K. They say how a perfect crystal gives at first, and nothing of when it yields or breaks. Our DFT code, VASP or ABINIT gives the forces and stresses, and our own scripts fit the constants to them. Outside our DFT code they also relax the atoms, and they correct VASP's stress for its cutoff."}, "notes": ["Our DFT code strained the relaxed crystal, in r²SCAN+rVV10."], "values": {"bulk_modulus_in_GPa": 216, "shear_modulus_in_GPa": 76, "Young's_modulus_in_GPa": 204}, "structure": {"cell": {"a": 4.845, "c": 7.766}, "sites": [["Ti", "4f", "1/3", "2/3", 0.0604], ["Cr", "2a", 0, 0, 0], ["Cr", "6h", 0.8301, 0.6602, 0.25]], "relaxed_in": "r²SCAN+rVV10", "starting_structure": "a measured one from the Crystallography Open Database"}, "notes_on_the_results": {"notes": ["Elastic constants in GPa (atoms relaxed under strains of about 2%, x along a and y in the plane of a and b): C₁₁ = 340, C₁₂ = 152, C₁₃ = 161, C₃₃ = 314, C₄₄ = 59.5.", "A polycrystal, by Hill's mean: bulk modulus 216 GPa, shear modulus 75.8 GPa, Young's modulus 204 GPa, Poisson's ratio 0.34."]}, "run_times": {"this_calculation": ["Our DFT code, r²SCAN+rVV10 relaxation in a fixed cell for the elastic constants, 4 runs (12 atoms, 1,764 k-points): from 24 s (3 steps) to 3.7 min (4 steps) on 16 vCPUs, summing to 7.2 min."]}}